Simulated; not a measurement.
{"formula": "Na3PS3", "space_group": "P2_13", "property": "spin–orbit splittings at the band edges", "method": {"name": "r²SCAN with spin–orbit coupling", "program": "dft", "known_error": "In our tests on 11 semiconductors with no atom heavier than tellurium, r²SCAN's split-off energies were typically 5% under the measured ones (in Carrier and Wei, arXiv:cond-mat/0403409), while its gaps are usually too narrow, and its spin splittings have had only one test against measurement (Sakano et al., arXiv:1205.3005)."}, "notes": ["The bands, and so the gap, were made self-consistent with spin–orbit coupling, with no atom moved.", "Coordinates of k are in the reciprocal axes of the conventional cell.", "The remaining notes are on the crystal's structure and ground state.", "The gap in r²SCAN is typically 20 to 30% too narrow, by our tests."], "values": {"r²SCAN_gap_without_the_coupling_eV": 2.85, "r²SCAN_gap_with_the_coupling_eV": 2.84, "valence_top_at": "near k = (0.42, 0, 0)", "conduction_bottom_at": "near k = (0.46, 0.46, 0.42)", "valence_spin_splitting_meV": 11, "valence_spin_splitting_coefficient_α_eV_Å": 0.14, "conduction_spin_splitting_meV": 1}, "structure": {"cell": {"a": 8.481}, "sites": [["Na", "4a", 0.0834, 0.0834, 0.0834], ["Na", "4a", 0.311, 0.311, 0.311], ["Na", "4a", 0.8152, 0.8152, 0.8152], ["P", "4a", 0.5232, 0.5232, 0.5232], ["S", "12b", 0.0039, 0.2155, 0.3994]], "relaxed_in": "r²SCAN", "starting_structure": "a guess, made by putting other elements into another crystal's structure, and relaxing or resizing it with learned potentials"}, "ground_state": {"method": "r²SCAN", "program": "dft", "energy_above_hull_meV_per_atom": 26, "magnetic_order": "none"}, "notes_on_the_results": {"notes": ["Without the coupling, neither edge is a threefold level that lies clear of the other bands, so no split-off energy is given.", "Spins at the valence edge: the band's two branches lie 11 meV apart. The edge lies 0.062 Å⁻¹ from X, where time reversal makes them meet, and 4.2 meV higher than the band there. Near X they part by 2αk, with a linear coefficient α of 0.14 eV Å along [1 0 0] and next to nothing across it. The spins keep mostly to one axis, along [1 0 0]. Their component along it makes up 100% of their squared length, with each direction of k weighted by its splitting squared. The points that are equivalent to it, or nearly, have other axes, and over them all the share is 33%. Rashba's pattern makes up 0% of the spins' squared length, with the same weights.", "Spins at the conduction edge: the band's two branches lie 1.1 meV apart. The edge lies 0.076 Å⁻¹ from R, where time reversal makes them meet, and 14 meV lower than the band there. That is more than the splitting, so the edge has been moved by something else, and no linear coefficient describes it."]}, "run_times": {"this_property": ["r²SCAN+SOC single point with band energies (28 atoms, 3×3×3 k-mesh, with a search for the band edges over many further k-points): 94 s on 16 vCPUs (Intel Xeon)."]}}